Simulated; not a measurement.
{"formula": "Sn(SCN)2", "space_group": "P-1", "property": "phonon spectrum", "method": {"name": "harmonic phonons by finite displacements in r²SCAN+rVV10", "program": "The DFT code for the forces and phonopy 4.13 for the dynamical matrices, with our own scripts for the force constants, their interpolation and the sums", "known_error": "In our tests of r²SCAN on insulators without moments, the highest optical frequency at Γ, without any longitudinal shift, was typically 1.3% from the measured one (91 crystals) and the entropy at 298 K 1.2% (62), with nine in ten within about 6 and 4%, but one soft polar mode was 30% too low. Those tests had phonopy's usual interpolation, and not this one, which hasn't been tested against measurement. It's least sure for the softest sound waves, which it can make too stiff or too soft, and so for the displacements, above all in layers, chains or molecules."}, "notes": ["The force constants are from frozen waves at 8 distinct wavevectors, on a superlattice that is at least 9 Å across. One further wave was calculated apart, and the interpolation doesn't use it.", "The LO–TO splitting is from Born charges and ε∞ found by perturbation theory with r²SCAN.", "The optical frequencies at Γ are without the shift of the longitudinal modes.", "The sums over the modes are given whether or not the crystal survives to each temperature, and leave out anharmonicity and thermal expansion.", "An instability between the calculated wavevectors could be missed, as could a weak one to a uniform strain.", "The Debye temperature is that of a Debye spectrum with the same mean frequency, and can lie far from the usual one, which rests on the sound waves.", "Wavevectors q are in the reciprocal axes of the conventional cell.", "The values leave out spin–orbit coupling.", "The remaining notes are on the crystal's structure and ground state.", "The gap in r²SCAN+rVV10 is typically 20 to 30% too narrow, by our tests."], "caution": "Some of these results are doubtful; see the notes after them.", "values": {"has_imaginary_modes": false, "highest_frequency_cm-1": 2182, "optical_frequencies_at_gamma_cm-1": [41, 52, 56, 72, 72, 82, 87, 97, 102, 107, 117, 123, 145, 148, 156, 157, 166, 176, 183, 219, 228, 245, 246, 450, 457, 457, 461, 462, 466, 486, 493, 836, 837, 857, 865, 2094, 2098, 2110, 2146], "highest_longitudinal_frequency_at_gamma_cm-1": 2182, "frequencies_at_zone_boundary_cm-1": {"q = (0, 0, 1/2)": [25, 25, 31, 33, 40, 58, 62, 79, 89, 97, 98, 102, 106, 111, 130, 145, 154, 156, 162, 164, 174, 185, 230, 243, 248, 248, 450, 457, 458, 459, 462, 466, 486, 493, 836, 837, 857, 865, 2094, 2101, 2110, 2174], "q = (0, 1/2, 1/2)": [29, 44, 45, 55, 56, 80, 86, 87, 87, 91, 93, 102, 114, 127, 144, 148, 149, 166, 171, 179, 183, 185, 219, 224, 253, 258, 452, 453, 460, 460, 467, 469, 479, 484, 831, 831, 859, 862, 2091, 2109, 2131, 2143], "q = (0, 1/2, 0)": [30, 43, 44, 52, 60, 78, 82, 83, 88, 89, 101, 104, 111, 130, 138, 153, 156, 164, 174, 175, 183, 189, 218, 220, 250, 262, 452, 453, 458, 463, 466, 469, 479, 484, 830, 831, 859, 861, 2099, 2102, 2120, 2150], "q = (1/2, 0, 1/2)": [34, 35, 42, 42, 52, 54, 63, 68, 78, 83, 93, 95, 106, 110, 132, 137, 146, 152, 158, 163, 178, 184, 217, 223, 258, 263, 448, 456, 457, 457, 465, 467, 487, 494, 835, 838, 859, 866, 2098, 2101, 2128, 2142], "q = (1/2, 0, 0)": [34, 36, 38, 41, 56, 62, 66, 71, 74, 84, 91, 98, 103, 103, 134, 137, 144, 153, 156, 164, 181, 182, 216, 218, 252, 272, 448, 455, 456, 458, 465, 467, 486, 494, 835, 837, 860, 866, 2096, 2101, 2129, 2139], "q = (1/2, 1/2, 1/2)": [39, 41, 48, 55, 61, 70, 70, 74, 82, 90, 95, 98, 107, 134, 136, 146, 147, 160, 173, 175, 178, 188, 216, 220, 255, 261, 452, 455, 456, 461, 461, 468, 482, 485, 831, 831, 861, 864, 2098, 2105, 2123, 2133], "q = (1/2, 1/2, 0)": [40, 43, 52, 53, 58, 65, 71, 82, 82, 88, 96, 97, 103, 136, 139, 144, 149, 159, 174, 176, 178, 189, 215, 220, 257, 259, 453, 454, 456, 461, 461, 467, 482, 485, 831, 831, 861, 864, 2098, 2104, 2121, 2136]}, "dispersion_cm-1": {"(ζ, 0, 0)": {"ζ = 0": [0, 0, 0, 41, 52, 56, 72, 75, 82, 92, 97, 102, 107, 117, 124, 145, 148, 157, 159, 166, 181, 183, 219, 228, 246, 267, 450, 457, 457, 462, 462, 466, 487, 493, 836, 837, 857, 865, 2094, 2098, 2110, 2152], "ζ = 1/4*": [23, 26, 37, 40, 43, 62, 68, 72, 78, 92, 94, 99, 103, 108, 132, 141, 148, 153, 156, 165, 181, 183, 217, 227, 247, 270, 449, 456, 456, 460, 464, 466, 487, 493, 836, 837, 858, 866, 2095, 2099, 2118, 2146], "ζ = 1/2": [34, 36, 38, 41, 56, 62, 66, 71, 74, 84, 91, 98, 103, 103, 134, 137, 144, 153, 156, 164, 181, 182, 216, 218, 252, 272, 448, 455, 456, 458, 465, 467, 486, 494, 835, 837, 860, 866, 2096, 2101, 2129, 2139]}, "(0, ζ, 0)": {"ζ = 0": [0, 0, 0, 41, 52, 62, 72, 81, 82, 97, 102, 106, 117, 122, 140, 145, 149, 157, 161, 166, 177, 183, 222, 228, 246, 257, 450, 457, 457, 461, 462, 466, 486, 493, 836, 837, 857, 865, 2094, 2110, 2128, 2154], "ζ = 1/4*": [24, 27, 47, 50, 61, 68, 74, 83, 88, 93, 100, 108, 114, 136, 142, 149, 154, 160, 166, 166, 177, 181, 218, 225, 247, 260, 451, 455, 457, 461, 465, 468, 484, 487, 832, 834, 858, 863, 2097, 2105, 2124, 2153], "ζ = 1/2": [30, 43, 44, 52, 60, 78, 82, 83, 88, 89, 101, 104, 111, 130, 138, 153, 156, 164, 174, 175, 183, 189, 218, 220, 250, 262, 452, 453, 458, 463, 466, 469, 479, 484, 830, 831, 859, 861, 2099, 2102, 2120, 2150]}, "(0, 0, ζ)": {"ζ = 0": [0, 0, 0, 41, 52, 56, 72, 82, 86, 94, 97, 102, 107, 117, 123, 145, 152, 157, 163, 166, 176, 183, 228, 245, 246, 249, 450, 457, 457, 461, 462, 466, 486, 493, 836, 837, 857, 865, 2094, 2101, 2110, 2174], "ζ = 1/4*": [13, 16, 24, 38, 44, 58, 69, 80, 88, 94, 98, 101, 108, 112, 127, 145, 153, 157, 163, 165, 175, 184, 229, 244, 247, 249, 450, 457, 457, 460, 462, 466, 486, 493, 836, 837, 857, 865, 2094, 2101, 2110, 2174], "ζ = 1/2": [25, 25, 31, 33, 40, 58, 62, 79, 89, 97, 98, 102, 106, 111, 130, 145, 154, 156, 162, 164, 174, 185, 230, 243, 248, 248, 450, 457, 458, 459, 462, 466, 486, 493, 836, 837, 857, 865, 2094, 2101, 2110, 2174]}}, "density_of_states": {"bin_width_cm-1": 200, "percent_of_modes": [52, 10, 19, 0, 10, 0, 0, 0, 0, 0, 10]}, "mean_frequency_cm-1": 449, "mean_frequency_by_element_cm-1": {"Sn": 92, "C": 749, "N": 544, "S": 232}, "debye_temperature_of_the_mean_frequency_K": 861, "widest_gap_cm-1": 1224, "branch_groups": [{"branches": 22, "range_cm-1": [0, 189], "kinetic_energy_percent": {"S": 40, "N": 27, "Sn": 23, "C": 10}}, {"branches": 4, "range_cm-1": [215, 277], "kinetic_energy_percent": {"S": 33, "N": 30, "Sn": 22, "C": 16}}, {"branches": 6, "range_cm-1": [448, 469], "kinetic_energy_percent": {"C": 75, "N": 19}}, {"branches": 2, "range_cm-1": [479, 494], "kinetic_energy_percent": {"C": 67, "N": 25}}, {"branches": 2, "range_cm-1": [830, 838], "kinetic_energy_percent": {"N": 40, "S": 39, "C": 21}}, {"branches": 2, "range_cm-1": [857, 867], "kinetic_energy_percent": {"N": 41, "S": 36, "C": 23}}, {"branches": 4, "range_cm-1": [2091, 2182], "kinetic_energy_percent": {"C": 60, "N": 39}}], "zero_point_energy_meV_per_atom": 83.5, "vibrational_free_energy_meV_per_atom": {"50 K": 83, "100 K": 78, "200 K": 62, "298 K": 36, "600 K": -75, "1000 K": -276}, "vibrational_entropy_J_per_K_mol_atoms": {"50 K": 4.7, "100 K": 11.2, "200 K": 21.0, "298 K": 28.0, "600 K": 42.2, "1000 K": 53.7}, "isochoric_heat_capacity_J_per_K_mol_atoms": {"50 K": 6.9, "100 K": 11.8, "200 K": 16.4, "298 K": 18.7, "600 K": 21.7, "1000 K": 23.2}, "isochoric_specific_heat_at_298_K_J_per_g_K": 0.558, "mean_on_site_force_constant_N_per_m": {"Sn": 103, "C": 754, "N": 602, "S": 226}, "rms_displacement_along_one_axis_at_298_K_Å": {"Sn": 0.17, "C": 0.159, "N": 0.198, "S": 0.18}, "rms_displacement_along_one_axis_at_0_K_Å": {"Sn": 0.051, "C": 0.07, "N": 0.083, "S": 0.069}, "rms_displacement_by_axis_at_298_K_Å": {"Sn": {"a": 0.18, "b": 0.147, "c": 0.178}, "C": {"a": 0.178, "b": 0.138, "c": 0.161}, "N": {"a": 0.225, "b": 0.162, "c": 0.202}, "S": {"a": 0.2, "b": 0.16, "c": 0.181}}}, "structure": {"cell": {"a": 4.824, "b": 5.678, "c": 10.234, "alpha": 100.25, "beta": 96.84, "gamma": 93.66}, "sites": [["Sn", "2i", 0.1782, 0.1993, 0.2446], ["C", "2i", 0.1845, 0.3991, 0.8719], ["C", "2i", 0.2027, 0.748, 0.4999], ["N", "2i", 0.0809, 0.7737, 0.5935], ["N", "2i", 0.1402, 0.5904, 0.8498], ["S", "2i", 0.2619, 0.1399, 0.9038], ["S", "2i", 0.3826, 0.7175, 0.3753]], "relaxed_in": "r²SCAN+rVV10", "starting_structure": "a measured one from the Crystallography Open Database"}, "ground_state": {"method": "r²SCAN+rVV10", "program": "dft", "energy_above_hull_meV_per_atom": 360, "magnetic_order": "none"}, "notes_on_the_results": {"notes": ["For the interpolation, each force constant, apart from the dipoles' part, which is summed by Ewald's method, is shared among its pair's periodic images, with weights that fall as the seventh power of their distance, and the shares are then adjusted to meet Born and Huang's conditions of rotational invariance and zero stress. That leaves the modes at the superlattice's own wavevectors as they were calculated.", "Calculated apart, the lowest mode is 12 cm⁻¹ at q = (0, 1/8, 0), where the interpolation gives 13.", "The zone's boundary is listed only where a wave doubles the cell. The softest mode there has 44% of its kinetic energy on Sn, 33% on S, 12% on N and 11% on C, and moves the atoms mostly along b.", "The displacements are rough, since they rest on long waves that slide layers, chains or molecules past one another.", "The dispersion's lines are in the reciprocal axes of the conventional cell, and run from Γ up to the wave that doubles the primitive cell. A point with * is interpolated, which is least sure for the lowest branches, and can make a real mode imaginary, or an imaginary one real. At ζ = 0 the longitudinal modes have their shift for that direction. On a superlattice under 10 Å across, a low mode with * can be off by half or more, as one was in our test of HfVGe."]}, "run_times": {"this_property": ["r²SCAN+rVV10 single point, 212 runs: from 4 s (14 atoms, 64 k-points) to 1.8 min (112 atoms, 18 k-points) on 16 vCPUs (AMD EPYC), summing to 70 min.", "r²SCAN DFPT permittivity and Born charges with their ground state (14 atoms, 60 k-points, further k-points of its own for the field's response): 19 s on 16 vCPUs (AMD EPYC).", "phonopy, phonon spectrum and thermal properties from given force constants (14 atoms): 5 s on 4 vCPUs (AMD EPYC).", "phonopy, phonon spectrum and thermal properties from given force constants (14 atoms): 54 s on 1 vCPU (Intel Xeon).", "phonopy, phonon density of states from given force constants (14 atoms): 18 s on 1 vCPU (Intel Xeon).", "phonopy, phonon dispersion from given force constants (14 atoms): 1 s on 1 vCPU (Intel Xeon).", "Together these used 19 vCPU-hours."]}}